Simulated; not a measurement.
{"formula": "Cu2AgAu", "space_group": "Cm", "property": "optical response and colour of a metal", "method": {"name": "r²SCAN", "program": "dft", "known_error": "In our tests on 21 metals, its reflectance near 633 nm missed the measured one by 4 percentage points in the median, but by 19 to 28 in copper, TiN and AuAl₂, and in an earlier test by 38 in VN."}, "notes": ["The spectrum is that of independent particles, without local fields or spin–orbit coupling. The free electrons' damping isn't calculated, but taken as 0.1 eV. The transitions between bands are smeared by 0.1 eV, and their lifetimes, which would smooth peaks and dips, are left out.", "A reflectance is a flat surface's at normal incidence, and the colour is that of its mirror reflection in daylight. They and ε are means over polarisations. The film is free-standing and has that mean ε, and the sunlight is AM1.5G. The sphere is far smaller than the wavelength, and a value for a range is a mean over photon energy.", "r²SCAN puts the filled d bands of Cu, Ag and Au too high, so any transitions from them begin too low, in a true metal by some tenths of an eV.", "The lowest plasmon is taken as the first energy at which ε₁ rises through zero with an ε₂ under 2, or under 5 if that zero is sharp."], "values": {"unscreened_plasma_energy_of_free_electrons_eV": 8.13, "least_unscreened_plasma_energy_over_polarisations_eV": 7.99, "polarisation_of_plasmon_and_onset": "none, as they are those of the mean ε", "lowest_plasmon_eV": null, "interband_onset_eV": null, "reflectance_percent": {"450 nm": 55, "550 nm": 66, "633 nm": 75, "650 nm": 78}, "permittivity_at_633_nm": {"ε1": -11, "ε2": 6.7}, "interband_ε2": {"0.5 eV": 73, "0.75 eV": 26, "1 eV": 11, "1.25 eV": 5.4, "1.5 eV": 3.2, "2 eV": 6.1, "3 eV": 6.3, "5 eV": 4.4}, "plasmonic_quality_−ε1/ε2_at_633_nm": 1.6, "colour_CIELAB": {"L*": 85, "a*": 3, "b*": 10, "C*": 10}, "sunlight_absorbed_by_an_opaque_piece_percent": 20, "daylight_through_a_10_nm_film_percent": 43, "width_of_hyperbolic_range_eV": 0.0, "absorption_of_a_small_sphere_in_water_um2_per_um3": {"400 to 700 nm": 30, "700 to 1350 nm": 1.4}, "mean_interband_ε2_from_800_to_2500_nm": 18}, "structure": {"cell": {"a": 9.453, "b": 2.812, "c": 4.559, "beta": 107.63}, "sites": [["Cu", "2a", 0, 0, 0], ["Cu", "2a", 0.2821, 0, 0.7096], ["Ag", "2a", 0.5277, 0, 0.5191], ["Au", "2a", 0.7517, 0, 0.1878]], "relaxed_in": "r²SCAN", "starting_structure": "a calculated one from the Alexandria database"}, "ground_state": {"method": "r²SCAN", "program": "dft", "energy_above_hull_meV_per_atom": 67, "magnetic_order": "none"}, "notes_on_the_results": {"notes": ["The free electrons' plasma energy is 8.13 eV (8.2 at 31° from a, 8.2 along b and 8.0 at 49° from c). The mean ε₁ first rises through zero at 7.54 eV, but with an ε₂ of 3.0 that is too damped to count as a plasmon. With such a loss a zero counts only if its width is under a fifth of its energy, and this one's width is more than that energy. The mean ε has no plasmon up to 23 eV.", "Up to 8 eV, the mean ε₂ of the transitions between bands has a local peak of 6.9 at 2.4 eV. It is already over 1 at 0.3 eV, the lowest energy that is looked at, so no onset is given.", "At 633 nm, depending on the polarisation, the reflectance runs from 73 to 77%, a contrast of 5 points by the unrounded values.", "The absorption of a small sphere of it in water has no strong, clear peak between 0.5 and 5 eV, but rises to 93 μm² per μm³ by 5 eV. The sphere's plasmon needs ε₁ near −3.5 and a small ε₂.", "From 5.88 eV to 6.80 eV, ε₁ is negative for one polarisation and positive for another, and that is the widest of several such stretches. But to count as hyperbolic it has to be larger in size than ε₂ in both, and no such range is 0.05 eV wide. Within that stretch it comes nearest at 6.48 eV, where ε is −0.14 + 3.7i at 44° from a and 0.15 + 3.9i at 27° from c."]}, "run_times": {"this_property": ["r²SCAN single point with independent-particle optics (4 atoms, 1,024 k-points, 59 bands, k·p interpolation between the k-points): 2.7 min on 4 vCPUs (Intel Xeon)."]}}